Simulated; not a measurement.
{"title": "Selective deposition: Hf(NMe₂)₄ [tetrakis(dimethylamido)hafnium] on a layer of the inhibitor HBpin [pinacolborane] on amorphous Si₃N₄ with 4.3 NH₂ and 4.3 NH per nm²", "layer": {"each_molecule_binds_by": "HBpin + H* → BC₆H₁₂O₂* + H₂", "molecules_in_the_full_cell": 2, "molecules_per_nm2": 1.7, "note": "The layer is taken as given here, whether or not it would form and last at a process's temperature."}, "notation": "A star marks what is bound to the surface, and an inhibitor's group is written as its formula in square brackets.", "series": [{"series": "Selective deposition: Hf(NMe₂)₄ [tetrakis(dimethylamido)hafnium] on a layer of HBpin [pinacolborane] on each surface", "what_changes": "the surface"}, {"series": "Selective deposition: each precursor on a layer of HBpin [pinacolborane] on amorphous Si₃N₄ with 4.3 NH₂ and 4.3 NH per nm²", "what_changes": "the precursor"}, {"series": "Selective deposition: Hf(NMe₂)₄ [tetrakis(dimethylamido)hafnium] on a layer of each inhibitor on amorphous Si₃N₄ with 4.3 NH₂ and 4.3 NH per nm²", "what_changes": "the inhibitor"}], "method": {"slab": "The slab was cut from a glass that learned NEP potentials quenched from the melt, and that r²SCAN+rVV10 relaxed to zero stress. Its lower part is held, and the cut bonds there are capped with H. The learned PET-MAD-S 1.6 annealed both the glass and the slab's top, and r²SCAN+rVV10 then chose among several forms. Learned potentials proposed the layer's packing. For this record DFT relaxed all but the 39 held atoms of the slab's 145 (B₂Si₃₁C₁₂H₅₀N₄₆O₄), in a periodic cell of 10.73 by 10.87 Å at 87° (1.16 nm²) that is 32.5 Å high. Those atoms and that height are the full layer's.", "dft": "Plane-wave PAW DFT, with a cutoff of 540 eV (around which the plane waves fade out), the Γ point alone, Gaussian smearing of 0.01 eV and a dipole correction. Each gas is one molecule in a box, at the same cutoff. Structures were converged on r²SCAN+rVV10's own forces, to 0.05 eV/Å, or at worst 0.1, unless a doubt says otherwise, by our optimiser, in which a learned potential only chooses the next point. Each energy is then a single point with a search for lower electronic states, magnetic ones included. The values in HSE06-D3(BJ), optB88-vdW, rev-vdW-DF2 and ωB97M-V are such single points on r²SCAN+rVV10's structures, and not those methods' own minima or saddles.", "search": "The structures were proposed by the potential PET-MAD (PET-MAD-S 1.6, learned from r²SCAN without spin), with D3(BJ) added. For binding, the whole precursor was dropped on the layer from up to 32 starts, and the lowest were briefly annealed with the layer. A reaction's own start counts as bound too, unless the potential's way in to it has a hump that would hinder it. A lower start behind such a hump is noted, or listed as a reaction if it binds by over 1.8 eV. Each search's energies count from the lowest, in DFT, of a few forms of the layer alone, among them any lower one that it had itself made. These reactions were searched, unless a note says otherwise: the sort that is fastest on the clean face and up to two others, at the roomiest places that the layer leaves, and the likeliest of a few sorts of attack on the inhibitor. For each, the precursor was lowered into the layer from up to 32 starts, held with its bonds half made, and annealed. The lowest structures were climbed to saddles, or scanned along those bonds. Where the top was low, the precursor was also drawn back out by stages, to look for a higher point on its way in. DFT then converged the best path's top and its products, but didn't follow the path between them. A saddle has a negative curvature in DFT along the reacting bonds, and may have soft unstable motions besides. Where none was reached, the top is a structure that springs held, without the springs' energy, which can lie above or below the true saddle. Where the way in has a top too, the values are for the one whose free energy at 500 K is estimated to be higher, and each rate takes whichever is higher by its own method and temperature. A second learned potential also annealed some of the best structures, and its structure is used where DFT found that clearly lower. A lower pose or path, or another reaction altogether, may exist.", "states": "All of these are r²SCAN+rVV10's, unless a key names another method. An atom's number is its place in the cell, and a bonded neighbour is any atom within about 1.3 times the sum of the covalent radii, which at a saddle can be a mere contact. Energies count from the surface before the step, with any arriving gas far away. A slab's gap and edges are those of the whole thin slab at its k-points, surface states and underside included, so they aren't the material's own. The dipole is the whole cell's, and is positive where its positive end is on top. The room above a site is the mean distance to the inhibitors' nearest heavy atom from points 1.5, 3 and 4.5 Å above it, each counted up to 6 Å. Positions are those of the precursor and the atoms that hold it, with the vacuum along +z.", "rates": "Rates are by transition-state theory, from each named method's energies on r²SCAN+rVV10's structures, with a value for each temperature. The spread is the range of the methods' logarithms. rev-vdW-DF2 and optB88-vdW are close kin, so their agreement shows little. Gases are ideal, with their translation, rigid rotation, symmetry number and spin. Calculated vibrations are r²SCAN+rVV10's harmonic ones, of the whole molecule and of the surface's light atoms that it engages. A small imaginary one counts as real, and any under 50 cm⁻¹ is raised to that. Estimated vibrations come from a rule of ours, which turns a gas's rigid motions into soft vibrations and is fitted to calculated ones, so their prefactors are only typical ones. On 919 calculated states, most of them outside that fit, it misses the free energy's thermal part by 12% on average (about 13-fold in a rate at 280 °C), and by far more with bulky ligands, so it's shifted to match a like calculated state where there is one. For a bulky precursor that is bonded or reacting on an insulator's layer, that shift instead comes from fits of ours to how tightly its structure is held, made on about 4,000 calculated states. With each face left out in turn, they miss those states' thermal part by 5% on average (about threefold in a rate at 250 °C). They're less sure in the most crowded states, and at a top that is no saddle. Every site is taken to cover 0.2 nm², to match the calculated one, to ignore its neighbours and to trap each molecule that strikes it while it's empty. Desorption follows from that by detailed balance. “At once” marks a constant over kT/h, about 10¹³ s⁻¹, where this theory fails and no spread is given. A reaction's rate is how fast an unreacted site is converted for good, if that were its only reaction. A product can fall back until its by-product leaves, or until a further step uses it up, which is assumed to take a second. Only the time that a site spends unreacted is counted, so a rate can exceed that step's. The rate includes the wait for a molecule, so it can't exceed the collisions, and methods that all reach that limit may still differ on the barrier. Tunnelling, other conformers and a weakly bound molecule's free gliding are left out, so the spread isn't the whole error. These are single steps on an ideal face, and not rates of growth."}, "known_errors": ["This method's transition states missed our check against measurements: r²SCAN+rVV10 put 18 of 19, mostly of small molecules on silicon and metals, lower against the gas than experiments do, and was off by 0.38 eV on average (76% of their mean size, or 3.7 decades in a rate at 250 °C), and rev-vdW-DF2 by 0.30 eV (59%). A second check judged r²SCAN+rVV10's mean errors by pass marks that we fixed beforehand. Its measurements are mostly of small molecules, and its desorptions mostly of weakly bound ones, near 200 K. The 55 free-energy barriers to desorption from metals were 22% off, mostly too high, which passes, but is no better than guessing one value for all (rev-vdW-DF2 was 30% off, mostly too low, and misses). Without Au and Ag r²SCAN+rVV10's error is 32%, which would miss. The 31 on bare oxides and graphite were 18% off, which passes (rev-vdW-DF2 was 29% off, and misses). The 20 prefactors of desorption were 1.5 decades off, mostly too high, which only just passes, but is no better than guessing one value for all. The 16 free-energy barriers to a first reaction on metals were 26% off, mostly too low, which misses (rev-vdW-DF2 was 26% off, mostly too low, and misses). The 14 free-energy barriers to a layer's decomposition on metals were 51% off, mostly too high, which misses, and is no better than guessing one value for all (rev-vdW-DF2 was 50% off, and misses). The worst was four times too high, in a perfect layer that left its fragments no free site, and 3 more layers gave no value. The 10 chances that a precursor reacts at a collision were 4.2 decades off, too high in 8, which misses, and is no better than guessing one value for all (rev-vdW-DF2 was 4.0 decades off, too high in 8, and misses). About half of those references are our estimates from the dose that saturates a face, whereas the calculation is for its best site. The 12 chances that H₂ or CH₄ reacts at a collision with a metal were 1.6 decades off, too high in 12, which passes (rev-vdW-DF2 was 1.0 decades off, too high in 10, and passes). The 43 full layers' densities were 27% off, which misses. On metals the outcome was right for 42 of 43 molecules that react on heating, and 18 of 27 that leave whole, which misses. Another 5 of its slowest cases hadn't ended. No rate was checked for a precursor of Mo, Ru or Hf, on a native oxide, or for any precursor on a layer.", "The layer is one packing in a small periodic cell, on an ideal slab, and a missing molecule repeats in every cell. A real layer has a range of gaps, and boundaries and dirt, and can spread aside to make room. A co-reactant can also change it, as by hydrolysing a silane's remaining ligands. So these numbers don't say whether a real film grows. No barrier in a layer has been checked against a measurement.", "Forty cases on layers were searched again, from another seed and with twice the effort. In r²SCAN+rVV10, 76 bound states moved by 0.06 eV on average (5% of the binding), and three were lower by 0.2 to 0.9 eV. 126 reactions' tops moved by 0.15 eV (13% of their mean distance from the gas's level): 12 were lower by 0.2 to 1.3 eV, and 14 higher by 0.2 to 1.0. So the fastest rate at 250 °C moved over a hundredfold on 17 of 75 faces. Both searches share their potentials and their rules for sites, and can miss the same path.", "Outside the rates, energies are electronic ones, extrapolated to no smearing, with no zero-point, thermal or entropy terms and no spin–orbit coupling. They hold for this slab and coverage, and the slab's size wasn't varied for this case.", "These are calculated steps on ideal slabs, and no forecast of whether or where a film grows, even where the methods agree. A rule that we built on such steps called 22 of 50 published cases of selective deposition rightly (44%), where always saying “no selectivity” gets 25.", "The Si₃N₄ slab isn't in its lowest form. The values here count from the slab as it was prepared, unless they say otherwise."], "doubts": ["This is one patch of 1.2 nm² of one glass, whose sites differ from each other and from other patches'. Its top has tetrahedra that share an edge, which may be unusually reactive."], "on_the_full_layer": {"the_layer_alone": {"room_above_the_roomiest_site_Å": 4.1, "gap_eV": {"r²SCAN+rVV10": 3.69, "HSE06-D3(BJ)": 4.22}, "band_edges_from_the_vacuum_eV": {"r²SCAN+rVV10": {"highest_filled": -4.24, "lowest_empty": -0.55}, "HSE06-D3(BJ)": {"highest_filled": -4.87, "lowest_empty": -0.65}}, "dipole_e_Å": 0.66}, "binding": {"value": {"quantity": "adsorption energy of the whole precursor, which is negative where it binds", "eV": {"r²SCAN+rVV10": -0.86, "HSE06-D3(BJ)": -0.89, "optB88-vdW": -1.18, "rev-vdW-DF2": -0.75, "ωB97M-V": -0.99}, "agreement": "The slab's 5 methods with dispersion agree on the sign, and span 0.43 eV, or 50% of r²SCAN+rVV10's value."}, "held_by": "no bond or hydrogen bond, going by distances", "shortest_distances_Å": {"its Hf to an inhibitor's H": 3.26}, "height_of_its_Hf_above_the_undisturbed_layer's_highest_heavy_atom_Å": 0.3, "bader_charge_of_the_bound_molecule_e": 0.02}, "reactions": [{"sort": "exchange of its NMe₂ with the face's N–H", "equation": "N–H* + Hf(NMe₂)₄ → N–Hf(NMe₂)₃* + HNMe₂", "outcome": "DFT converged a saddle, which in the learned potential leads from the whole precursor to the products. On the way in between the inhibitors, the potential found no hump that lay above both its own top of the reaction and a level 1.1 eV under the gas.", "values": [{"quantity": "energy of the saddle, from the layer and the gas apart", "eV": {"r²SCAN+rVV10": 0.44, "HSE06-D3(BJ)": 0.56, "optB88-vdW": 0.33, "rev-vdW-DF2": 0.85, "ωB97M-V": 0.24}, "agreement": "The slab's 5 methods with dispersion agree on the sign, and span 0.61 eV, or 139% of r²SCAN+rVV10's value."}, {"quantity": "barrier, from the bound precursor to the saddle", "eV": {"r²SCAN+rVV10": 1.3, "HSE06-D3(BJ)": 1.45, "optB88-vdW": 1.51, "rev-vdW-DF2": 1.6, "ωB97M-V": 1.23}, "agreement": "The slab's 5 methods with dispersion span 0.37 eV, or 28% of r²SCAN+rVV10's value."}, {"quantity": "that top less the same reaction's on the clean face, each from its own reactants apart, in its own cell and at its own best site, which needn't be the same one", "eV": {"r²SCAN+rVV10": 1.35, "HSE06-D3(BJ)": 1.49, "optB88-vdW": 1.27, "rev-vdW-DF2": 1.49, "ωB97M-V": 1.23}, "agreement": "The slab's 5 methods with dispersion agree on the sign, and span 0.26 eV, or 19% of r²SCAN+rVV10's value."}, {"quantity": "reaction energy with all the products on the surface, from the layer and the gas apart", "eV": {"r²SCAN+rVV10": 0.38, "HSE06-D3(BJ)": 0.46, "optB88-vdW": 0.24, "rev-vdW-DF2": 0.79, "ωB97M-V": 0.1}, "agreement": "The slab's 5 methods with dispersion agree on the sign, and span 0.69 eV, or 182% of r²SCAN+rVV10's value."}, {"quantity": "reaction energy with its last product in the gas, from the layer and the gas apart", "eV": {"r²SCAN+rVV10": 0.94, "HSE06-D3(BJ)": 0.96, "optB88-vdW": 0.84, "rev-vdW-DF2": 1.23, "ωB97M-V": 0.69}, "agreement": "The slab's 5 methods with dispersion agree on the sign, and span 0.54 eV, or 57% of r²SCAN+rVV10's value."}], "states": [{"state": "the reaction's top", "energy_eV": 0.44, "lengths_Å": {"H87–N157": 1.27, "Hf146–N99": 2.47, "N68–H87": 1.31, "H100–N68": 3.52, "Hf146–N157": 2.28, "N99–H100": 1.02}, "height_of_its_Hf_above_the_undisturbed_layer's_highest_heavy_atom_Å": -2.9, "bonded_neighbours_Å": {"N68": "H87 1.31, Si46 1.68, Si62 1.68", "H87": "N157 1.27, N68 1.31", "N99": "H101 1.02, H100 1.02, Si64 1.75, Hf146 2.47", "H100": "N99 1.02", "Hf146": "N175 2.02, N148 2.08, N166 2.09, N157 2.28, N99 2.47", "N157": "H87 1.27, C158 1.47, C156 1.47, Hf146 2.28"}, "bader_charges_e": {"N68": -2.19, "H87": 0.5, "N99": -1.6, "H100": 0.43, "Hf146": 2.49, "N157": -1.21}, "gap_eV": {"r²SCAN+rVV10": 3.72, "HSE06-D3(BJ)": 4.22}, "dipole_e_Å": 0.53}, {"state": "the products on the surface", "energy_eV": 0.38, "lengths_Å": {"H87–N157": 1.08, "Hf146–N99": 2.47, "N68–H87": 1.65, "H100–N68": 3.51, "Hf146–N157": 2.32, "N99–H100": 1.03}, "height_of_its_Hf_above_the_undisturbed_layer's_highest_heavy_atom_Å": -2.9, "bonded_neighbours_Å": {"N68": "Si46 1.66, Si62 1.67", "H87": "N157 1.08", "N99": "H101 1.02, H100 1.03, Si64 1.76, Hf146 2.47", "H100": "N99 1.03", "Hf146": "N175 2.02, N148 2.07, N166 2.08, N157 2.32, N99 2.47", "N157": "H87 1.08, C158 1.47, C156 1.48, Hf146 2.32"}, "bader_charges_e": {"N68": -2.25, "H87": 0.48, "N99": -1.6, "H100": 0.43, "Hf146": 2.48, "N157": -1.2}, "gap_eV": {"r²SCAN+rVV10": 3.64, "HSE06-D3(BJ)": 4.23}, "dipole_e_Å": 0.7}, {"state": "the surface without what leaves", "energy_eV": 0.94, "lengths_Å": {"Hf146–N99": 2.4, "H100–N68": 3.53, "N99–H100": 1.02}, "height_of_its_Hf_above_the_undisturbed_layer's_highest_heavy_atom_Å": -3.8, "bonded_neighbours_Å": {"N68": "Si62 1.69, Si46 1.69", "N99": "H101 1.01, H100 1.02, Si64 1.75, Hf146 2.40", "H100": "N99 1.02", "Hf146": "N175 2.00, N166 2.05, N148 2.09, N99 2.40, O112 2.63"}, "bader_charges_e": {"N68": -2.27, "N99": -1.63, "H100": 0.44, "Hf146": 2.46}, "gap_eV": {"r²SCAN+rVV10": 3.62, "HSE06-D3(BJ)": 4.17}, "dipole_e_Å": 0.68}], "positions_Å": {"the reaction's top": "Si46 7.82 -0.51 11.52; Si62 6.45 1.68 12.52; Si64 7.35 -3.36 12.52; N68 7.25 0.25 12.90; H87 7.39 -0.33 14.07; N99 6.50 -3.30 14.05; H100 5.67 -2.70 13.98; H101 6.13 -4.22 14.26; Hf146 6.81 -2.42 16.34; C147 7.14 -5.59 15.97; N148 6.87 -4.46 16.80; C149 6.23 -4.90 18.03; H150 6.22 -6.03 15.54; H151 7.63 -6.41 16.52; H152 7.81 -5.32 15.15; H153 6.83 -5.68 18.53; H154 6.10 -4.08 18.73; H155 5.24 -5.34 17.84; C156 6.64 0.53 15.75; N157 7.56 -0.53 15.31; C158 8.91 0.03 15.42; H159 6.59 0.59 16.83; H160 5.64 0.38 15.35; H161 6.99 1.50 15.37; H162 9.68 -0.73 15.40; H163 9.08 0.67 14.55; H164 9.03 0.62 16.34; C165 7.57 -0.50 18.76; N166 6.66 -1.47 18.19; C167 5.58 -1.67 19.13; H168 8.41 -0.29 18.08; H169 7.07 0.46 18.97; H170 8.00 -0.83 19.71; H171 4.81 -2.32 18.71; H172 5.09 -0.71 19.40; H173 5.93 -2.11 20.08; C174 4.03 -3.51 15.65; N175 4.80 -2.39 16.17; C176 3.96 -1.23 16.39; H177 4.65 -4.41 15.59; H178 3.62 -3.30 14.65; H179 3.18 -3.74 16.29; H180 3.10 -1.49 17.00; H181 3.56 -0.82 15.45; H182 4.52 -0.45 16.90"}}, {"sort": "an attack across the B–N bond that anchors the inhibitor", "equation": "N–[C₆H₁₂BO₂]* + Hf(NMe₂)₄ → N–Hf(NMe₂)₃* + [C₆H₁₂BO₂]NMe₂"}], "not_searched": ["The clean face's reaction Hf(NMe₂)₄ → HfC₈H₂₄N₄*, with new covalent bonds, with further changes of bonds wasn't searched here."], "rates": {"celsius": [150, 250, 350], "gas_pressure_Pa": 10, "log10_collisions_with_a_site_per_second": [4.1, 4.1, 4.0], "the_whole_molecule": {"vibrations": "estimated", "entropy_of_adsorption_J_per_mol_K_at_250_C_and_1_bar": -215, "desorption": {"log10_prefactor_per_second_at_250_C": 19.1, "arrhenius_activation_energy_eV_at_250_C": {"r²SCAN+rVV10": 0.74, "rev-vdW-DF2": 0.64, "optB88-vdW": 1.07, "HSE06-D3(BJ)": 0.78, "ωB97M-V": 0.88}, "log10_rate_constant_per_second": {"r²SCAN+rVV10": [10.2, 11.9, 13.1], "rev-vdW-DF2": [11.5, 13.0, "at once"], "optB88-vdW": [6.4, 8.8, 10.5], "HSE06-D3(BJ)": [9.8, 11.6, 12.8], "ωB97M-V": [8.6, 10.7, 12.0], "spread": [5.1, 4.2, null]}}, "log10_share_of_sites_taken_if_it_did_not_react": {"r²SCAN+rVV10": [-6.1, -7.8, -9.0], "rev-vdW-DF2": [-7.3, -8.9, -9.9], "optB88-vdW": [-2.2, -4.7, -6.4], "HSE06-D3(BJ)": [-5.7, -7.5, -8.7], "ωB97M-V": [-4.5, -6.6, -7.9], "spread": [5.1, 4.2, 3.5]}}, "reactions": [{"equation": "N–H* + Hf(NMe₂)₄ → N–Hf(NMe₂)₃* + HNMe₂", "vibrations": "calculated and estimated", "over_its_transition_state_from_the_bound_molecule": {"log10_prefactor_per_second_at_250_C": 7.0, "arrhenius_activation_energy_eV_at_250_C": {"r²SCAN+rVV10": 1.3, "rev-vdW-DF2": 1.61, "optB88-vdW": 1.51, "HSE06-D3(BJ)": 1.46, "ωB97M-V": 1.23}, "log10_rate_constant_per_second": {"r²SCAN+rVV10": [-8.6, -5.6, -3.6], "rev-vdW-DF2": [-12.2, -8.5, -6.0], "optB88-vdW": [-11.1, -7.6, -5.3], "HSE06-D3(BJ)": [-10.4, -7.1, -4.8], "ωB97M-V": [-7.7, -4.9, -3.0], "spread": [4.5, 3.6, 3.0]}}, "log10_reverse_rate_constant_per_second": {"r²SCAN+rVV10": ["at once", "at once", 13.1], "rev-vdW-DF2": [12.9, 13.0, 13.1], "optB88-vdW": [12.7, 12.8, 12.9], "HSE06-D3(BJ)": [12.5, 12.6, 12.8], "ωB97M-V": [12.0, 12.3, 12.5], "spread": [null, null, 0.6]}, "desorption_of_its_by_product": {"log10_rate_constant_per_second": {"r²SCAN+rVV10": [12.8, "at once", "at once"], "rev-vdW-DF2": ["at once", "at once", "at once"], "optB88-vdW": [12.4, "at once", "at once"], "HSE06-D3(BJ)": ["at once", "at once", "at once"], "ωB97M-V": [12.6, "at once", "at once"]}}, "log10_chance_that_a_colliding_molecule_reacts_before_it_leaves": {"r²SCAN+rVV10": [-19.2, -17.6, -16.7], "rev-vdW-DF2": [-23.7, -21.5, -20.0], "optB88-vdW": [-17.9, -16.5, -15.8], "HSE06-D3(BJ)": [-20.3, -18.7, -17.6], "ωB97M-V": [-16.5, -15.6, -15.0], "spread": [7.2, 5.9, 5.0]}, "log10_rate_per_site_per_second_if_it_were_the_only_reaction": {"r²SCAN+rVV10": [-15.0, -13.5, -12.6], "rev-vdW-DF2": [-19.5, -17.4, -15.9], "optB88-vdW": [-13.8, -12.4, -11.7], "HSE06-D3(BJ)": [-16.1, -14.6, -13.6], "ωB97M-V": [-12.4, -11.5, -11.0], "spread": [7.1, 5.9, 4.9]}}, {"equation": "N–[C₆H₁₂BO₂]* + Hf(NMe₂)₄ → N–Hf(NMe₂)₃* + [C₆H₁₂BO₂]NMe₂, where the inhibitor's group is in square brackets", "vibrations": "estimated", "over_its_transition_state_from_the_bound_molecule": {"log10_prefactor_per_second_at_250_C": 6.7, "log10_rate_constant_per_second": {"r²SCAN+rVV10": [-17.5, -12.9, -9.8], "rev-vdW-DF2": [-19.6, -14.6, -11.1], "optB88-vdW": [-18.3, -13.6, -10.3], "HSE06-D3(BJ)": [-20.5, -15.3, -11.8], "ωB97M-V": [-14.7, -10.6, -7.8], "spread": [5.8, 4.7, 4.0]}}, "log10_rate_per_site_per_second_if_it_were_the_only_reaction": {"r²SCAN+rVV10": [-23.6, -20.8, -18.8], "rev-vdW-DF2": [-26.9, -23.4, -21.0], "optB88-vdW": [-20.6, -18.3, -16.7], "HSE06-D3(BJ)": [-26.2, -22.8, -20.5], "ωB97M-V": [-19.2, -17.2, -15.8], "spread": [7.7, 6.2, 5.2]}}]}}, "on_the_layer_with_one_molecule_missing": {"the_layer_alone": {"room_above_the_roomiest_site_Å": 5.7, "gap_eV": {"r²SCAN+rVV10": 3.78, "HSE06-D3(BJ)": 4.36}, "band_edges_from_the_vacuum_eV": {"r²SCAN+rVV10": {"highest_filled": -4.38, "lowest_empty": -0.59}, "HSE06-D3(BJ)": {"highest_filled": -5.0, "lowest_empty": -0.65}}, "dipole_e_Å": 0.58}, "binding": {"doubts": ["Some of these results are doubtful; see the notes after them."], "value": {"quantity": "adsorption energy of the whole precursor, which is negative where it binds", "eV": {"r²SCAN+rVV10": -1.3, "HSE06-D3(BJ)": -1.31, "optB88-vdW": -1.46, "rev-vdW-DF2": -0.98, "ωB97M-V": -1.55}, "agreement": "The slab's 5 methods with dispersion agree on the sign, and span 0.57 eV, or 44% of r²SCAN+rVV10's value."}, "held_by": "bonding of its Hf to the face's N and hydrogen bonding of its N to the face's H", "shortest_distances_Å": {"its N to the face's H": 1.98, "its Hf to the face's N": 2.51}, "height_of_its_Hf_above_the_undisturbed_layer's_highest_heavy_atom_Å": -2.2, "bader_charge_of_the_bound_molecule_e": -0.05, "notes_on_the_results": {"doubts": ["The bound precursor comes within 2.9 Å of its periodic image, so its energy includes that contact."]}}, "reactions": [{"sort": "exchange of its NMe₂ with the face's N–H", "equation": "N–H* + Hf(NMe₂)₄ → N–Hf(NMe₂)₃* + HNMe₂"}, {"sort": "an attack across the B–N bond that anchors the inhibitor", "equation": "N–[C₆H₁₂BO₂]* + Hf(NMe₂)₄ → N–Hf(NMe₂)₃* + [C₆H₁₂BO₂]NMe₂"}], "not_searched": ["The clean face's reaction Hf(NMe₂)₄ → HfC₈H₂₄N₄*, with new covalent bonds, with further changes of bonds wasn't searched here."], "rates": {"celsius": [150, 250, 350], "gas_pressure_Pa": 10, "log10_collisions_with_a_site_per_second": [4.1, 4.1, 4.0], "the_whole_molecule": {"vibrations": "estimated", "entropy_of_adsorption_J_per_mol_K_at_250_C_and_1_bar": -310, "desorption": {"log10_prefactor_per_second_at_250_C": 24.1, "arrhenius_activation_energy_eV_at_250_C": {"r²SCAN+rVV10": 1.22, "optB88-vdW": 1.39, "HSE06-D3(BJ)": 1.24, "ωB97M-V": 1.48}, "log10_rate_constant_per_second": {"r²SCAN+rVV10": [9.5, 12.3, "at once"], "rev-vdW-DF2": ["at once", "at once", "at once"], "optB88-vdW": [7.5, 10.7, 12.8], "HSE06-D3(BJ)": [9.3, 12.1, "at once"], "ωB97M-V": [6.5, 9.8, 12.1]}}, "log10_share_of_sites_taken_if_it_did_not_react": {"r²SCAN+rVV10": [-5.4, -8.2, -10.1], "rev-vdW-DF2": [-9.1, -11.2, -12.7], "optB88-vdW": [-3.4, -6.6, -8.8], "HSE06-D3(BJ)": [-5.2, -8.1, -10.0], "ωB97M-V": [-2.3, -5.8, -8.1], "spread": [6.8, 5.4, 4.6]}}, "reactions": [{"equation": "N–H* + Hf(NMe₂)₄ → N–Hf(NMe₂)₃* + HNMe₂"}, {"equation": "N–[C₆H₁₂BO₂]* + Hf(NMe₂)₄ → N–Hf(NMe₂)₃* + [C₆H₁₂BO₂]NMe₂, where the inhibitor's group is in square brackets", "vibrations": "estimated", "over_its_transition_state_from_the_bound_molecule": {"log10_prefactor_per_second_at_250_C": 11.6, "log10_rate_constant_per_second": {"r²SCAN+rVV10": [-17.6, -12.0, -8.2], "rev-vdW-DF2": [-17.1, -11.6, -7.9], "optB88-vdW": [-17.5, -11.9, -8.2], "HSE06-D3(BJ)": [-19.5, -13.5, -9.5], "ωB97M-V": [-17.4, -11.9, -8.1], "spread": [2.4, 1.9, 1.6]}}, "log10_rate_per_site_per_second_if_it_were_the_only_reaction": {"r²SCAN+rVV10": [-23.0, -20.3, -18.4], "rev-vdW-DF2": [-26.2, -22.9, -20.6], "optB88-vdW": [-20.9, -18.5, -16.9], "HSE06-D3(BJ)": [-24.6, -21.6, -19.5], "ωB97M-V": [-19.8, -17.7, -16.2], "spread": [6.4, 5.2, 4.4]}}]}}, "run_times": ["annealing of the layer with the learned potential PET-MAD and D3(BJ), 2 runs (125 to 145 atoms): 356 to 860 s each on 16 vCPUs (AMD EPYC, Intel Xeon).", "search for the precursor's poses on the layer with the learned potential PET-MAD and D3(BJ), 2 runs (162 to 182 atoms): 635 to 821 s each on 16 vCPUs (Intel Xeon).", "search for the precursor's reaction in the layer with the learned potential PET-MAD and D3(BJ), 4 runs (162 to 182 atoms): 2,424 to 4,277 s each on 16 vCPUs (AMD EPYC, Intel Xeon).", "r²SCAN+rVV10 relaxation of a molecule in the DFT code, with the learned potential PET-MAD choosing the steps, 3 runs (30 to 37 atoms): 44 to 101 s each on 16 vCPUs (AMD EPYC, Intel Xeon).", "r²SCAN+rVV10 single point of a molecule in the DFT code, with a search for lower electronic states, 3 runs (30 to 37 atoms): 50 to 55 s each on 16 vCPUs (AMD EPYC, Intel Xeon).", "r²SCAN+rVV10 relaxation, with the learned potential PET-MAD choosing the steps, 20 runs (125 to 182 atoms): 22 to 322 s each on 16 vCPUs (AMD EPYC, Intel Xeon).", "anneals by molecular dynamics, and relaxations with a learned potential, and not DFT, 6 runs (162 to 182 atoms): 159 to 196 s each on one shared H100.", "r²SCAN+rVV10 single point, with a search for lower electronic states, 16 runs (125 to 182 atoms): 44 to 281 s each on 16 vCPUs (AMD EPYC, Intel Xeon).", "r²SCAN+rVV10 search for a saddle in the DFT code, with the learned potential PET-MAD choosing the steps, 5 runs (162 to 182 atoms): 101 to 231 s each on 16 vCPUs (AMD EPYC, Intel Xeon).", "r²SCAN+rVV10 relaxation of a molecule in the DFT code, with the learned potential PET-MAD choosing the steps (10 atoms): 20 s on 8 vCPUs (AMD EPYC).", "r²SCAN+rVV10 single point of a molecule in the DFT code, with a search for lower electronic states (10 atoms): 21 s on 8 vCPUs (AMD EPYC).", "rev-vdW-DF2 single point, with a search for lower electronic states, 2 runs (125 to 145 atoms): 60 to 68 s each on 16 vCPUs (AMD EPYC).", "optB88-vdW single point, with a search for lower electronic states, 2 runs (125 to 145 atoms): 50 to 110 s each on 16 vCPUs (AMD EPYC).", "HSE06-D3(BJ) single point, with a search for lower electronic states, 2 runs (125 to 145 atoms): 153 to 420 s each on 16 vCPUs (AMD EPYC, Intel Xeon).", "ωB97M-V single point, with a search for lower electronic states, 2 runs (125 to 145 atoms): 350 to 604 s each on 16 vCPUs (AMD EPYC).", "rev-vdW-DF2 single point of a molecule in the DFT code, with a search for lower electronic states, 3 runs (30 to 37 atoms): 31 to 95 s each on 16 vCPUs (AMD EPYC, Intel Xeon).", "optB88-vdW single point of a molecule in the DFT code, with a search for lower electronic states, 3 runs (30 to 37 atoms): 23 to 67 s each on 16 vCPUs (AMD EPYC, Intel Xeon).", "HSE06-D3(BJ) single point of a molecule in the DFT code, with a search for lower electronic states (37 atoms): 22 s on one H200.", "ωB97M-V single point of a molecule in the DFT code, with a search for lower electronic states (37 atoms): 55 s on one H200.", "rev-vdW-DF2 single point of a molecule in the DFT code, with a search for lower electronic states (10 atoms): 14 s on 8 vCPUs (AMD EPYC).", "optB88-vdW single point of a molecule in the DFT code, with a search for lower electronic states (10 atoms): 15 s on 8 vCPUs (AMD EPYC).", "HSE06-D3(BJ) single point of a molecule in the DFT code, with a search for lower electronic states (10 atoms): 18 s on 8 vCPUs (AMD EPYC).", "ωB97M-V single point of a molecule in the DFT code, with a search for lower electronic states (10 atoms): 42 s on 8 vCPUs (AMD EPYC).", "HSE06-D3(BJ) single point of a molecule in the DFT code, with a search for lower electronic states, 2 runs (30 atoms): 39 to 50 s each on 16 vCPUs (AMD EPYC).", "ωB97M-V single point of a molecule in the DFT code, with a search for lower electronic states, 2 runs (30 atoms): 106 to 236 s each on 16 vCPUs (AMD EPYC, Intel Xeon).", "rev-vdW-DF2 single points on 7 structures in the DFT code, with a search for lower electronic states, 2 runs (162 to 182 atoms): 433 to 975 s each on 16 vCPUs (AMD EPYC, Intel Xeon).", "optB88-vdW single points on 7 structures in the DFT code, with a search for lower electronic states, 2 runs (162 to 182 atoms): 343 to 966 s each on 16 vCPUs (AMD EPYC, Intel Xeon).", "HSE06-D3(BJ) single points on 7 structures in the DFT code, with a search for lower electronic states, 2 runs (162 to 182 atoms): 3,774 to 3,914 s each on 16 vCPUs (Intel Xeon).", "ωB97M-V single points on 7 structures in the DFT code, with a search for lower electronic states, 2 runs (162 to 182 atoms): 11,985 to 15,887 s each on 16 vCPUs (Intel Xeon).", "r²SCAN+rVV10 force constants by finite differences in the DFT code, 10 runs (37 to 182 atoms): 191 to 4,067 s each on 16 vCPUs (AMD EPYC, Intel Xeon)."]}